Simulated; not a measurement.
{"material": "amorphous Si₈₉Ca₁₁ oxide", "family": "silicate glasses and oxynitrides", "design": {"base": "Si", "second": "Ca", "second_percent": 11, "third": null, "third_percent": 0, "fourth": null, "fourth_percent": 0, "nitrogen": 0}, "nominal_atomic_percent": {"Ca": 3.81, "O": 65.4, "Si": 30.8}, "method": "The learned potential PET-MAD-S 1.6 cooled 6 melts of about 101 atoms (starting temperature 4100 to 4500 K) at 91 to 98 K/ps, with its pressure corrected to DFT's, to 45% of their starting temperature, and then to 300 K in a few ps. r²SCAN+rVV10 then relaxed each glass's atoms and volume at 0 K. Springs kept the hot anions from pairing. So fast a quench leaves more disorder than a real glass has, and the composition may really crystallise or unmix. VASP then calculated the cells in r²SCAN+rVV10 at one k-point, without spin. A cell counts as relaxed if no force is over 0.15 eV/Å. A learned potential proposes how the ions follow a strain or a field, and directions in which it slides are pinned. That can leave one cell's modulus a fifth too high. The moduli are Voigt's averages, an upper bound. Neighbours are counted within 1.32 times the cation's usual distance to its three nearest anions, and their means are over the cations. The mean bond length averages each kind of bond's median. The formation energy is from the elements' crystals and molecules, whose runs had their own cutoff and k-meshes, with no correction. The electrons' responses are plain r²SCAN's. The spectrum is of independent electrons on a finer mesh, with the empty bands raised by HSE06's shift. Tauc's line is fitted where α is 30,000 to 200,000 per cm, and no gap is given where it ends well below the cells' lowest transitions. The index is at 633 nm, from ε∞ in a finite field, with that spectrum's dispersion.", "check_against_measurements": {"summary": "Against measurements on dense films and bulk glasses of oxides and oxynitrides, this method's mean error, and its root-mean-square error in a change, were: density 1% low and 5% (45 cases); Young's modulus 18% low and 21% (29 cases); index 1% high and 3% (34 cases); dielectric constant κ 3% low and 37% (76 cases); Tauc gap 13% low and 23% (31 cases, and 1 with no value). Over amorphous materials of all sorts, they were 1% high and 2% for 50 bond lengths, and 1% high and 13% for 53 coordination numbers. No formation energy or thermal conductivity was compared.", "properties": {"density": {"bar": "met", "least_change_taken_as_resolved": "12%"}, "Young's modulus": {"bar": "missed, with an error in a change of 21% (23% among films), against a bar of 11% and 64% for predicting no change", "least_change_taken_as_resolved": "26%"}, "refractive index": {"bar": "missed, with an error in a change of 4.1% among films, against a bar of 3.5% and 19% for predicting no change", "least_change_taken_as_resolved": "7%"}, "dielectric constant κ": {"bar": "missed, with an error in a change of 37% (45% among films), against a bar of 15% and 90% for predicting no change", "least_change_taken_as_resolved": "57%"}, "Tauc gap": {"bar": "missed, with an error in a change of 23%, against a bar of 9% and 39% for predicting no change", "least_change_taken_as_resolved": "26%"}, "mean bond length": {"bar": "missed, with an error in a change of 2.7% among films, against a bar of 2% and 22% for predicting no change", "least_change_taken_as_resolved": "4%"}, "mean coordination number": {"bar": "missed, with an error in a change of 13% (15% among films), against a bar of 10% and 69% for predicting no change", "least_change_taken_as_resolved": "17%"}}}, "density_g_per_cm3": {"mean": 2.382, "standard_error": 0.026, "cells": 6}, "youngs_modulus_gpa": {"mean": 65.217, "standard_error": 3.99, "cells": 6}, "refractive_index": {"mean": 1.513, "standard_error": 0.005, "cells": 4}, "static_dielectric_constant": {"mean": 5.012, "standard_error": 0.078, "cells": 4}, "tauc_gap_ev": {"mean": 7.15, "standard_error": 0.04, "cells": 4}, "mean_coordination": {"mean": 4.148, "standard_error": 0.017, "cells": 6}, "mean_bond_length_angstrom": {"mean": 1.732, "standard_error": 0.003, "cells": 6}, "formation_energy_ev_per_atom": {"mean": -3.003, "standard_error": 0.006, "cells": 6}, "reuss_lower_bound_on_youngs_modulus_gpa": 57.938, "neighbours": {"Ca": {"O": {"number": 5.348, "median_distance_angstrom": 2.409}}, "O": {"Ca": {"number": 0.311, "median_distance_angstrom": 2.409}, "Si": {"number": 1.884, "median_distance_angstrom": 1.62}}, "Si": {"O": {"number": 4.0, "median_distance_angstrom": 1.62}}}, "spectrum": {"note": "Near and below the gap it includes the defect states that so fast a quench leaves.", "photon_energy_ev": [6.2, 6.7, 7.2, 7.7, 8.2, 8.7, 9.2, 9.7, 10.2], "epsilon_2": [0.011, 0.032, 0.063, 0.108, 0.199, 0.424, 0.71, 0.966, 1.283]}, "notes_on_the_results": {"remarks": ["HSE06's highest filled and lowest empty levels at Γ, which may be a defect's, lie 5.86, 5.58, 5.75, 5.76 eV apart in the cells. It puts the six levels on each side of the gap 1.13 eV further apart, on average, than r²SCAN does.", "Tauc's line is fitted to the cells' mean r²SCAN spectrum of independent electrons, raised by that much, where α is 30,000 to 200,000 cm⁻¹. α first reaches 10,000 cm⁻¹ at 6.90 eV and 100,000 cm⁻¹ at 8.65 eV.", "The cells' own indices are 1.502, 1.526, 1.509, 1.516, and those cells' mean density is 2.404 g/cm³."]}, "run_times": ["melt and quench on the learned potential PET-MAD-S 1.6 (with VASP's single points, to correct its pressure), 6 runs (99 to 101 atoms): 4,015 to 10,572 s each on 4 vCPUs (AMD EPYC).", "r²SCAN+rVV10 relaxation in VASP, 6 runs (99 to 101 atoms): 356 to 1,188 s each on 16 vCPUs (AMD EPYC, Intel Xeon).", "r²SCAN response to a field in VASP, 4 runs (99 to 101 atoms): 889 to 4,479 s each on 16 vCPUs (AMD EPYC, Intel Xeon).", "r²SCAN+rVV10 force constants in VASP, 4 runs (99 to 101 atoms): 404 to 680 s each on 16 vCPUs (AMD EPYC, Intel Xeon).", "r²SCAN+rVV10 elastic constants in VASP, 6 runs (99 to 101 atoms): 658 to 1,236 s each on 16 vCPUs (AMD EPYC, Intel Xeon).", "HSE06 levels in VASP, 4 runs (99 to 101 atoms): 158 to 187 s each on 16 vCPUs (AMD EPYC, Intel Xeon).", "r²SCAN optical spectrum in VASP, 4 runs (99 to 101 atoms): 426 to 767 s each on 16 vCPUs (AMD EPYC, Intel Xeon)."]}